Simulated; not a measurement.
{"material": "Mo₀.₅W₀.₅Te₂ on ZrS₂", "family": "stacked monolayers of transition-metal dichalcogenides", "design": {"first": "ZrS2", "second": "Mo0.5W0.5Te2"}, "what": "The band offsets of one monolayer on another. The barrier for an electron is the second sheet's conduction edge less the first's, and for a hole the first's valence edge less the second's. Where a sheet's two faces are of different elements, the one named last faces the other sheet. A polar sheet's free structure may be given either way up. No sheet's stability was tested. Structures are Cartesian, in Å.", "method": "Each free sheet is relaxed in r²SCAN+rVV10 within its structure type, after a rough relaxation in PBEsol. Its band edges against the vacuum are HSE06's, with r²SCAN's shift by spin–orbit coupling. A slightly strained common cell, relaxed in r²SCAN+rVV10, adds the dipole that joining makes. It stands for a twisted or incommensurate stack, on which the spacing and binding depend. The sheets' mixing of states and screening of each other are left out, as are excitons, and an alloy is one ordered cell. All is in VASP, without spin polarisation.", "check_against_measurements": {"summary": "Five measured barriers for electrons, all between dichalcogenides of Mo, W or Pt, were missed by 0.07 eV on average, and the difference between two that share a sheet by 0.13 eV, against 0.29 for predicting no change. Three are differences of excitons' energies that neglect their binding, so are probably too small (Baranowski 2017, Catanzaro 2023, Zhao 2024), one is converted from a valence offset (Li 2021, with Goryca 2019's gaps), and the only one from tunnelling spectra was missed by 0.26 eV (Zhang 2025). No polar sheet, no sheet of Zr, Hf or Pd, and no gap or binding energy was checked.", "properties": {"barrier for electrons": {"bar": "missed, with only five measured junctions and four independent changes, where it asks for six of each (their error in a change was 0.13 eV, against 0.29 for predicting none)", "least_change_taken_as_resolved": "0.3 eV"}}, "failed": {"barrier for holes": "an error in a change of 1.12 eV, against a bar of 0.35 and 1.07 for predicting no change, mostly through three doubtful measurements among nine"}}, "warnings": ["The telluride alloy is in its prismatic form. Grown crystals with over about 8% of W are distorted semimetals instead (Rhodes et al., arXiv:1610.02480)."], "caution": "Some of these results are doubtful; see the notes after them.", "first": {"name": "ZrS2", "formula": "ZrS2", "structure_type": "octahedra, like CdI₂", "edges_against_the_facing_vacuum_eV": {"r2SCAN": {"valence": -6.782, "conduction": -5.244}, "HSE06": {"valence": -7.099, "conduction": -5.074}, "HSE06_with_spin_orbit_shift": {"valence": -7.056, "conduction": -5.076}}, "edges_in_this_cell's_zone": ["Γ", "M"], "gap_eV": 1.981, "least_direct_gap_eV": 2.562, "vacuum_rise_from_far_to_facing_side_eV": -0.0, "before_relaxing": {"symbols": ["S", "Zr", "S"], "cell": [[3.6751, 0.0, 0.0], [-1.83755, 3.18273, 0.0], [0.0, 0.0, 16.900193]], "positions": [[-0.0, 2.12182, 7.0], [0.0, 0.0, 8.450097], [1.83755, 1.06091, 9.900193]]}, "relaxed": {"symbols": ["S", "Zr", "S"], "cell": [[3.678316, 0.0, 0.0], [-1.839158, 3.185515, 0.0], [0.0, 0.0, 16.88292]], "positions": [[-0.0, 2.123677, 7.0], [-0.0, 0.0, 8.44146], [1.839158, 1.061838, 9.88292]]}}, "second": {"name": "Mo0.5W0.5Te2", "formula": "MoWTe4", "structure_type": "trigonal prisms, with the metals ordered in a 2×2 cell", "edges_against_the_facing_vacuum_eV": {"r2SCAN": {"valence": -4.936, "conduction": -3.776}, "HSE06": {"valence": -5.115, "conduction": -3.632}, "HSE06_with_spin_orbit_shift": {"valence": -4.917, "conduction": -3.631}}, "edges_in_this_cell's_zone": ["K", "K"], "gap_eV": 1.286, "least_direct_gap_eV": 1.286, "vacuum_rise_from_far_to_facing_side_eV": 0.0, "before_relaxing": {"symbols": ["Te", "Mo", "Te", "Te", "Mo", "Te", "Te", "W", "Te", "Te", "W", "Te"], "cell": [[7.1788, 0.0, 0.0], [-3.5894, 6.217023, 0.0], [0.0, 0.0, 17.58497]], "positions": [[0.0, 2.072341, 7.0], [0.0, 0.0, 8.792485], [0.0, 2.072341, 10.58497], [-1.7947, 5.180853, 7.0], [-1.7947, 3.108512, 8.792485], [-1.7947, 5.180853, 10.58497], [3.5894, 2.072341, 7.0], [3.5894, 0.0, 8.792485], [3.5894, 2.072341, 10.58497], [1.7947, 5.180853, 7.0], [1.7947, 3.108512, 8.792485], [1.7947, 5.180853, 10.58497]]}, "relaxed": {"symbols": ["Te", "Mo", "Te", "Te", "Mo", "Te", "Te", "W", "Te", "Te", "W", "Te"], "cell": [[7.086138, -5.8e-05, 0.0], [-3.543119, 6.136863, 0.0], [0.0, 0.0, 17.595592]], "positions": [[-0.000896, 2.045103, 7.0], [0.002971, 0.001715, 8.797796], [-0.000896, 2.045103, 10.595592], [-1.772456, 5.113535, 7.0], [-1.768588, 3.070147, 8.797796], [-1.772456, 5.113535, 10.595592], [3.544124, 2.046201, 7.002349], [-0.003405, 6.134897, 8.797796], [3.544124, 2.046201, 10.593243], [1.772564, 5.114632, 7.002349], [1.768154, 3.066465, 8.797796], [1.772564, 5.114632, 10.593243]]}}, "alignment": "type II or III, which this method doesn't settle. In the free sheets the conduction edge of ZrS₂ is 0.16 eV below the valence edge of Mo₀.₅W₀.₅Te₂, and with the dipole it is 0.11 eV above", "barriers_from_first_into_second_eV": {"electron": 1.176, "hole": -1.87}, "stack": {"principal_strains": [[0.0097, 0.0097], [-0.0095, -0.0095]], "spacing_A": 3.581, "rigid_binding_meV_per_A2": 15.86, "rise_of_second_sheet_by_the_dipole_eV": -0.269, "before_relaxing": {"symbols": ["S", "Zr", "S", "S", "Zr", "S", "S", "Zr", "S", "S", "Zr", "S", "S", "Zr", "S", "S", "Zr", "S", "S", "Zr", "S", "S", "Zr", "S", "S", "Zr", "S", "S", "Zr", "S", "S", "Zr", "S", "S", "Zr", "S", "S", "Zr", "S", "S", "Zr", "S", "S", "Zr", "S", "S", "Zr", "S", "S", "Zr", "S", "S", "Zr", "S", "S", "Zr", "S", "S", "Zr", "S", "S", "Zr", "S", "S", "Zr", "S", "S", "Zr", "S", "S", "Zr", "S", "S", "Zr", "S", "Te", "Mo", "Te", "Te", "Mo", "Te", "Te", "W", "Te", "Te", "W", "Te", "Te", "Mo", "Te", "Te", "Mo", "Te", "Te", "W", "Te", "Te", "W", "Te", "Te", "Mo", "Te", "Te", "Mo", "Te", "Te", "W", "Te", "Te", "W", "Te", "Te", "Mo", "Te", "Te", "Mo", "Te", "Te", "W", "Te", "Te", "W", "Te", "Te", "Mo", "Te", "Te", "Mo", "Te", "Te", "W", "Te", "Te", "W", "Te", "Te", "Mo", "Te", "Te", "Mo", "Te", "Te", "W", "Te", "Te", "W", "Te", "Te", "Mo", "Te", "Te", "Mo", "Te", "Te", "W", "Te", "Te", "W", "Te"], "cell": [[18.570687, 0.0, 0.0], [-9.285286, 16.082831, 0.0], [0.0, 0.0, 23.970512]], "positions": [[8e-06, 2.144378, 7.0], [0.0, 0.0, 8.44146], [1.857073, 1.072188, 9.88292], [-1.857049, 5.360944, 7.0], [-1.857057, 3.216566, 8.44146], [1.6e-05, 4.288754, 9.88292], [-3.714106, 8.57751, 7.0], [-3.714114, 6.433132, 8.44146], [-1.857042, 7.505321, 9.88292], [-5.571164, 11.794076, 7.0], [-5.571171, 9.649698, 8.44146], [-3.714099, 10.721887, 9.88292], [-7.428221, 15.010642, 7.0], [-7.428228, 12.866264, 8.44146], [-5.571156, 13.938453, 9.88292], [3.714145, 2.144378, 7.0], [3.714137, 0.0, 8.44146], [5.57121, 1.072188, 9.88292], [1.857088, 5.360944, 7.0], [1.85708, 3.216566, 8.44146], [3.714153, 4.288754, 9.88292], [3.1e-05, 8.57751, 7.0], [2.3e-05, 6.433132, 8.44146], [1.857096, 7.505321, 9.88292], [-1.857026, 11.794076, 7.0], [-1.857034, 9.649698, 8.44146], [3.9e-05, 10.721887, 9.88292], [-3.714083, 15.010642, 7.0], [-3.714091, 12.866264, 8.44146], [-1.857018, 13.938453, 9.88292], [7.428283, 2.144378, 7.0], [7.428275, 0.0, 8.44146], [9.285348, 1.072188, 9.88292], [5.571226, 5.360944, 7.0], [5.571218, 3.216566, 8.44146], [7.428291, 4.288754, 9.88292], [3.714169, 8.57751, 7.0], [3.714161, 6.433132, 8.44146], [5.571233, 7.505321, 9.88292], [1.857111, 11.794076, 7.0], [1.857104, 9.649698, 8.44146], [3.714176, 10.721887, 9.88292], [5.4e-05, 15.010642, 7.0], [4.7e-05, 12.866264, 8.44146], [1.857119, 13.938453, 9.88292], [11.14242, 2.144378, 7.0], [11.142412, 0.0, 8.44146], [12.999485, 1.072188, 9.88292], [9.285363, 5.360944, 7.0], [9.285355, 3.216566, 8.44146], [11.142428, 4.288754, 9.88292], [7.428306, 8.57751, 7.0], [7.428298, 6.433132, 8.44146], [9.285371, 7.505321, 9.88292], [5.571249, 11.794076, 7.0], [5.571241, 9.649698, 8.44146], [7.428314, 10.721887, 9.88292], [3.714192, 15.010642, 7.0], [3.714184, 12.866264, 8.44146], [5.571257, 13.938453, 9.88292], [14.856558, 2.144378, 7.0], [14.85655, 0.0, 8.44146], [16.713623, 1.072188, 9.88292], [12.999501, 5.360944, 7.0], [12.999493, 3.216566, 8.44146], [14.856565, 4.288754, 9.88292], [11.142444, 8.57751, 7.0], [11.142436, 6.433132, 8.44146], [12.999508, 7.505321, 9.88292], [9.285386, 11.794076, 7.0], [9.285379, 9.649698, 8.44146], [11.142451, 10.721887, 9.88292], [7.428329, 15.010642, 7.0], [7.428322, 12.866264, 8.44146], [9.285394, 13.938453, 9.88292], [12.249298, 3.233207, 16.970512], [13.571457, 4.765737, 15.172716], [12.249298, 3.233207, 13.37492], [2.300761, 15.869716, 16.970512], [12.908205, 1.319416, 15.172716], [2.300761, 15.869716, 13.37492], [9.59416, 5.531175, 16.968163], [0.313826, 16.252105, 15.172716], [9.59416, 5.531175, 13.377269], [8.930909, 2.084854, 16.968163], [10.262364, 3.615596, 15.172716], [8.930909, 2.084854, 13.377269], [6.943404, 7.828301, 16.970512], [8.265563, 9.360831, 15.172716], [6.943404, 7.828301, 13.37492], [6.280153, 4.38198, 16.970512], [7.602311, 5.91451, 15.172716], [6.280153, 4.38198, 13.37492], [4.288265, 10.12627, 16.968163], [4.293218, 4.764369, 15.172716], [4.288265, 10.12627, 13.377269], [3.625015, 6.679949, 16.968163], [4.95647, 8.21069, 15.172716], [3.625015, 6.679949, 13.377269], [5.616902, 0.935659, 16.970512], [6.93906, 2.46819, 15.172716], [5.616902, 0.935659, 13.37492], [-4.331635, 13.572168, 16.970512], [-3.009478, 15.104699, 15.172716], [-4.331635, 13.572168, 13.37492], [2.961763, 3.233628, 16.968163], [-6.31857, 13.954558, 15.172716], [2.961763, 3.233628, 13.377269], [-6.986773, 15.870138, 16.968163], [3.629967, 1.318048, 15.172716], [-6.986773, 15.870138, 13.377269], [1.63751, 12.423396, 16.970512], [2.959668, 13.955926, 15.172716], [1.63751, 12.423396, 13.37492], [0.974259, 8.977074, 16.970512], [2.296416, 10.509605, 15.172716], [0.974259, 8.977074, 13.37492], [-1.017629, 14.721364, 16.968163], [-1.012676, 9.359464, 15.172716], [-1.017629, 14.721364, 13.377269], [-1.680879, 11.275043, 16.968163], [-0.349424, 12.805785, 15.172716], [-1.680879, 11.275043, 13.377269], [0.311007, 5.530754, 16.970512], [1.633166, 7.063284, 15.172716], [0.311007, 5.530754, 13.37492], [-0.352244, 2.084432, 16.970512], [0.969914, 3.616963, 15.172716], [-0.352244, 2.084432, 13.37492], [-2.344131, 7.828722, 16.968163], [16.231509, 2.466822, 15.172716], [-2.344131, 7.828722, 13.377269], [15.563306, 4.382402, 16.968163], [-1.675927, 5.913143, 15.172716], [15.563306, 4.382402, 13.377269], [8.269907, 14.720943, 16.970512], [18.877351, 0.170642, 15.172716], [8.269907, 14.720943, 13.37492], [7.606655, 11.274621, 16.970512], [8.928813, 12.807152, 15.172716], [7.606655, 11.274621, 13.37492], [14.900054, 0.936081, 16.968163], [5.61972, 11.657011, 15.172716], [14.900054, 0.936081, 13.377269], [4.951517, 13.572591, 16.968163], [6.282972, 15.103332, 15.172716], [4.951517, 13.572591, 13.377269], [-4.994887, 10.125848, 16.970512], [-3.672728, 11.658379, 15.172716], [-4.994887, 10.125848, 13.37492], [12.91255, 6.679527, 16.970512], [14.234707, 8.212058, 15.172716], [12.91255, 6.679527, 13.37492], [10.920662, 12.423817, 16.968163], [10.925615, 7.061916, 15.172716], [10.920662, 12.423817, 13.377269], [10.257412, 8.977496, 16.968163], [11.588867, 10.508237, 15.172716], [10.257412, 8.977496, 13.377269]]}, "relaxed": {"symbols": ["S", "Zr", "S", "S", "Zr", "S", "S", "Zr", "S", "S", "Zr", "S", "S", "Zr", "S", "S", "Zr", "S", "S", "Zr", "S", "S", "Zr", "S", "S", "Zr", "S", "S", "Zr", "S", "S", "Zr", "S", "S", "Zr", "S", "S", "Zr", "S", "S", "Zr", "S", "S", "Zr", "S", "S", "Zr", "S", "S", "Zr", "S", "S", "Zr", "S", "S", "Zr", "S", "S", "Zr", "S", "S", "Zr", "S", "S", "Zr", "S", "S", "Zr", "S", "S", "Zr", "S", "S", "Zr", "S", "Te", "Mo", "Te", "Te", "Mo", "Te", "Te", "W", "Te", "Te", "W", "Te", "Te", "Mo", "Te", "Te", "Mo", "Te", "Te", "W", "Te", "Te", "W", "Te", "Te", "Mo", "Te", "Te", "Mo", "Te", "Te", "W", "Te", "Te", "W", "Te", "Te", "Mo", "Te", "Te", "Mo", "Te", "Te", "W", "Te", "Te", "W", "Te", "Te", "Mo", "Te", "Te", "Mo", "Te", "Te", "W", "Te", "Te", "W", "Te", "Te", "Mo", "Te", "Te", "Mo", "Te", "Te", "W", "Te", "Te", "W", "Te", "Te", "Mo", "Te", "Te", "Mo", "Te", "Te", "W", "Te", "Te", "W", "Te"], "cell": [[18.570687, 0.0, 0.0], [-9.285286, 16.082831, 0.0], [0.0, 0.0, 24.062078]], "positions": [[-0.000696, 2.144213, 7.00177], [-0.000141, 0.000728, 8.431241], [1.85578, 1.075982, 9.860081], [-1.857204, 5.360092, 7.000088], [-1.855853, 3.217042, 8.426737], [-0.001153, 4.28565, 9.858697], [-3.71465, 8.577969, 7.001789], [-3.714329, 6.433502, 8.425919], [-1.853847, 7.502847, 9.849162], [-5.571249, 11.793223, 7.000049], [-5.571886, 9.649095, 8.427118], [-3.710317, 10.723341, 9.858138], [-7.427963, 15.011155, 7.002297], [-7.427018, 12.86634, 8.42664], [-5.573917, 13.939688, 9.858871], [3.713798, 2.146144, 7.002294], [3.714886, -0.00142, 8.42599], [5.571472, 1.073111, 9.84467], [1.857485, 5.361373, 7.0], [1.856197, 3.217273, 8.426976], [3.716683, 4.292613, 9.857859], [0.001835, 8.577928, 7.001454], [0.000361, 6.43462, 8.425439], [1.856514, 7.504063, 9.86016], [-1.856813, 11.793344, 7.00107], [-1.857646, 9.650208, 8.425699], [0.000745, 10.722348, 9.86163], [-3.714345, 15.00928, 7.000036], [-3.712757, 12.86519, 8.425923], [-1.859685, 13.935169, 9.856044], [7.429652, 2.144291, 7.000936], [7.429462, 1.3e-05, 8.426321], [9.285904, 1.06662, 9.856356], [5.57092, 5.361134, 7.000576], [5.571087, 3.216741, 8.425689], [7.43297, 4.288519, 9.857416], [3.714534, 8.576519, 7.001721], [3.714298, 6.433336, 8.427137], [5.568628, 7.506116, 9.859578], [1.856014, 11.79528, 7.001171], [1.857612, 9.649538, 8.425883], [3.710398, 10.726138, 9.851886], [-2.9e-05, 15.010866, 7.001417], [9.1e-05, 12.866485, 8.426581], [1.85745, 13.939387, 9.859087], [11.143194, 2.143867, 7.000777], [11.141733, -9e-05, 8.427316], [12.998879, 1.072115, 9.86092], [9.285909, 5.361439, 7.001545], [9.285559, 3.217609, 8.425587], [11.140073, 4.291146, 9.861023], [7.427722, 8.57577, 7.00039], [7.428376, 6.433086, 8.42642], [9.284235, 7.504156, 9.862769], [5.570892, 11.793753, 7.000223], [5.571867, 9.648591, 8.426408], [7.425592, 10.717313, 9.84844], [3.712936, 15.012133, 7.000193], [3.712643, 12.865316, 8.425293], [5.574599, 13.939849, 9.852144], [14.8554, 2.143603, 7.002148], [14.855459, -0.000723, 8.426834], [16.714293, 1.072017, 9.862821], [12.998704, 5.361419, 7.000823], [12.999793, 3.216438, 8.42603], [14.852057, 4.289436, 9.849719], [11.141803, 8.578622, 7.000422], [11.142034, 6.432879, 8.426187], [13.001012, 7.509753, 9.853342], [9.28645, 11.792621, 7.002486], [9.285211, 9.648858, 8.426959], [11.14434, 10.719683, 9.860542], [7.42949, 15.010978, 7.002268], [7.427411, 12.866837, 8.425555], [9.287576, 13.936148, 9.858876], [12.250313, 3.232662, 17.061391], [13.571372, 4.763404, 15.251207], [12.2532, 3.230042, 13.433677], [2.302455, 15.869421, 17.061471], [12.907457, 1.318627, 15.249125], [2.301145, 15.870546, 13.431886], [9.59285, 5.531445, 17.057165], [9.602213, 0.171273, 15.249989], [9.592551, 5.530386, 13.43403], [8.929888, 2.085416, 17.058474], [10.26396, 3.616019, 15.248107], [8.928422, 2.089325, 13.440879], [6.945518, 7.827843, 17.060928], [8.266423, 9.361183, 15.249447], [6.947594, 7.829609, 13.433976], [6.280918, 4.382594, 17.060939], [7.601552, 5.914798, 15.247624], [6.275501, 4.382283, 13.436581], [4.286787, 10.125756, 17.058736], [4.291579, 4.764485, 15.248942], [4.290877, 10.121985, 13.443823], [3.623823, 6.680277, 17.058451], [4.959236, 8.207913, 15.250072], [3.624219, 6.679436, 13.434854], [5.618105, 0.935242, 17.062078], [6.938116, 2.469901, 15.25166], [5.618471, 0.934222, 13.447088], [-4.330264, 13.571458, 17.061216], [-3.008471, 15.103276, 15.251291], [-4.326665, 13.57014, 13.435628], [2.960233, 3.233969, 17.058265], [-6.317047, 13.953317, 15.248831], [2.958527, 3.230731, 13.438506], [-6.988402, 15.869861, 17.057856], [3.628855, 1.316653, 15.250677], [-6.98638, 15.865841, 13.437391], [1.638221, 12.423013, 17.060336], [2.956569, 13.956358, 15.249536], [1.639111, 12.419999, 13.432724], [0.975434, 8.976952, 17.060977], [2.29589, 10.5084, 15.24888], [0.974814, 8.97694, 13.432604], [-1.018046, 14.721545, 17.058073], [-1.011849, 9.360701, 15.248904], [-1.014598, 14.725799, 13.439646], [-1.681863, 11.275799, 17.057395], [-0.348239, 12.805815, 15.246761], [-1.6839, 11.276112, 13.434789], [0.312749, 5.530542, 17.061261], [1.63379, 7.064526, 15.249295], [0.313785, 5.5357, 13.435717], [-0.350874, 2.083867, 17.060179], [0.969044, 3.617841, 15.248384], [-0.349741, 2.085286, 13.43137], [-2.345382, 7.829499, 17.058774], [16.232847, 2.465305, 15.248673], [-2.349575, 7.831521, 13.446582], [15.562409, 4.382518, 17.058619], [-1.673828, 5.914872, 15.251468], [15.566854, 4.383634, 13.445166], [8.270935, 14.721467, 17.060893], [0.30622, 0.170856, 15.247269], [8.266859, 14.722838, 13.435027], [7.608364, 11.274584, 17.061921], [8.929597, 12.809754, 15.250414], [7.609484, 11.278815, 13.44409], [14.898779, 0.936416, 17.058034], [5.619844, 11.656351, 15.252235], [14.897269, 0.936285, 13.435303], [4.949843, 13.573082, 17.058657], [6.28183, 15.104118, 15.249], [4.945896, 13.570436, 13.445284], [-4.994039, 10.125682, 17.061281], [-3.67394, 11.657333, 15.248786], [-4.99823, 10.124017, 13.434482], [12.913085, 6.679001, 17.061461], [-4.339186, 8.212373, 15.251456], [12.913517, 6.673754, 13.440692], [10.919442, 12.424436, 17.058253], [10.924881, 7.061702, 15.247527], [10.920089, 12.426075, 13.435444], [10.256336, 8.977514, 17.057777], [11.58842, 10.509196, 15.248923], [10.257552, 8.979342, 13.435208]]}}, "notes_on_the_results": {"warnings": ["Whatever its alignment is said to be, the junction has next to no gap, by HSE06's or r²SCAN's edges or at the k-points of the strained stack. Electrons can then cross between the sheets, which the stack's coarse k-mesh counts badly, so the dipole, the barriers and the type of alignment are unreliable."]}, "run_times": ["r²SCAN+rVV10 relaxation of a free sheet in VASP, on 9×9 k-points (3 atoms): 298 s on 16 vCPUs (Intel Xeon).", "r²SCAN and HSE06 bands of a free sheet in VASP, on 12×12 k-points (3 atoms): 104 s on 16 vCPUs (Intel Xeon).", "r²SCAN bands of a free sheet with spin–orbit coupling in VASP, on 24×24 k-points (3 atoms): 201 s on 16 vCPUs (AMD EPYC).", "r²SCAN+rVV10 relaxation of a free sheet in VASP, on 5×5 k-points (12 atoms): 1,898 s on 16 vCPUs (Intel Xeon).", "r²SCAN and HSE06 bands of a free sheet in VASP, on 6×6 k-points (12 atoms): 557 s on 60 vCPUs (Intel Xeon).", "r²SCAN bands of a free sheet with spin–orbit coupling in VASP, on 6×6 k-points (12 atoms): 683 s on 60 vCPUs (Intel Xeon).", "r²SCAN+rVV10 search for the stack's spacing in VASP, on 2×2 k-points (159 atoms): 8,011 s on 60 vCPUs (Intel Xeon).", "r²SCAN+rVV10 relaxation of the stack in VASP, on 2×2 k-points (159 atoms): 7,469 s on 60 vCPUs (Intel Xeon).", "r²SCAN+rVV10 energy and dipole of the stack in VASP, on 2×2 k-points (159 atoms): 6,776 s on 60 vCPUs (Intel Xeon).", "r²SCAN+rVV10 energy and dipole of the stack's lower sheet in VASP, on 2×2 k-points (75 atoms): 1,672 s on 60 vCPUs (Intel Xeon).", "r²SCAN+rVV10 energy and dipole of the stack's upper sheet in VASP, on 2×2 k-points (84 atoms): 2,761 s on 60 vCPUs (AMD EPYC)."]}